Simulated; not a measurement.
{"formula": "BaAu4Bi2", "space_group": "I4/mmm", "property": "relaxed structure and formation energy", "method": {"name": "r²SCAN+rVV10", "program": "dft"}, "notes": ["A learned potential took the relaxation's first steps, and DFT finished it. No distortion of lower symmetry was looked for, except any that an order of spins or orbitals brings, so the crystal may be unstable against one.", "The values with spin–orbit coupling rest on a further run, with no atom moved. All the others leave it out. In our tests on four compounds of Pb, formation energies lay 0.12 eV per atom below measured enthalpies on average without the coupling, and 0.03 below with it.", "The hull is built from a list of measured and predicted phases of these elements, in the same method. Most of those were relaxed by a learned potential and then loosely by DFT, which in a few left the potential's cell as it was.", "In our tests the cohesive energies of 22 transition metals missed by 0.4 eV per atom on average, and a compound carries its elements' errors in proportion.", "Without spin–orbit coupling, which lowers free atoms of Tl, Pb, Bi and Po, the cohesive energy is too high.", "The states at the Fermi level are averaged over about 0.1 eV.", "The formation energy is relative to bcc Ba, fcc Au and rhombohedral Bi.", "Our list of phases has no other structure of this formula, so none was compared."], "structure": {"cell": {"a": 7.445, "c": 6.289}, "sites": [["Ba", "2a", 0, 0, 0], ["Au", "8h", 0.313, 0.313, 0], ["Bi", "4d", 0, 0.5, 0.25]], "relaxed_in": "r²SCAN+rVV10", "before_relaxation": {"source": "a calculated one from the Alexandria database", "space_group": "I4/mmm", "cell": {"a": 7.569, "c": 6.384}, "sites": [["Ba", "2a", 0, 0, 0], ["Au", "8h", 0.3118, 0.3118, 0], ["Bi", "4d", 0, 0.5, 0.25]]}}, "values": {"formation_energy_eV_per_atom": -0.27, "energy_above_hull_meV_per_atom": 137, "cohesive_energy_eV_per_atom": 3.49, "band_gap_eV": 0.0, "states_at_fermi_level_per_eV_per_atom": 0.36, "unenhanced_sommerfeld_coefficient_mJ_per_K2_per_mol_of_atoms": 0.86, "density_g_per_cm3": 12.79, "volume_Å3_per_atom": 24.9, "magnetic_order": "none", "formation_energy_with_spin_orbit_eV_per_atom": -0.22, "band_gap_with_spin_orbit_eV": 0.0, "states_at_fermi_level_with_spin_orbit_per_eV_per_atom": 0.35, "dimensions_of_bonding": 3, "is_polar": false, "nearest_neighbours_Å": {"Au–Au": 2.78, "Au–Bi": 3.14, "Ba–Au": 3.3}, "neighbours": {"Ba": "12 Au (4 at 3.30 and 8 at 3.71 Å)", "Au": "4 Au (2 at 2.78 and 2 at 3.41 Å, the nearest two 90° apart), 4 Bi at 3.14 Å and 3 Ba (1 at 3.30 and 2 at 3.71 Å)", "Bi": "8 Au at 3.14 Å and 2 Bi at 3.14 Å"}, "lowest_mixture_of_other_formulas": [{"formula": "BaAu2Bi2", "space_group": "P2_1/m", "share_of_atoms": 0.714, "formation_energy_eV_per_atom": -0.57, "structure_is_by_analogy": true}, {"formula": "Au", "share_of_atoms": 0.286}], "energy_above_that_mixture_meV_per_atom": 137}, "notes_on_the_results": {"notes": ["No lower state came from starting with parallel spins."], "on_the_method": {"known_error": "On compounds with a large volume per atom in our tests, it missed measured formation enthalpies by 0.06 eV per atom and volumes by 1.7% on average. Its competing phases and elements may have used any of our builds. Put on one zero, their energies agreed within 0.13 meV per atom in nine of ten, but about one magnetic run in fifty ended in another state."}}, "run_times": {"relaxation_and_ground_state": ["The learned potential PET-MAD, first guess at the structure, which DFT may not use (7 atoms): 17 s on 4 vCPUs (AMD EPYC).", "r²SCAN+rVV10 single point, 5 runs (7 atoms): from 10 s (45 k-points, spin-polarised) to 17 s (192 k-points, spin-polarised, light settings) on 4 vCPUs, summing to 69 s.", "r²SCAN+rVV10 relaxation (7 atoms, 6×6×6 k-mesh, 6 steps): 9 s on 16 vCPUs (AMD EPYC).", "r²SCAN+rVV10 single point with band energies (7 atoms, 256 k-points, bands at 146 k-points): 10 s on 16 vCPUs (AMD EPYC).", "r²SCAN+rVV10 single point with density of states (7 atoms, 5×5×5 k-mesh, 10×10×10 k-mesh for the density of states): 19 s on 4 vCPUs (Intel Xeon).", "r²SCAN+rVV10+SOC single point with density of states (7 atoms, 5×5×5 k-mesh, 10×10×10 k-mesh for the density of states): 20 s on 16 vCPUs (AMD EPYC).", "Together these used 17 vCPU-minutes."]}}